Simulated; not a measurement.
{"formula": "VPdPtAu", "space_group": "P4mm", "property": "magnetic moments under pressure", "method": {"name": "r²SCAN, from cells of slightly less and more volume with the shape and atoms relaxed, at 0 K", "program": "dft", "known_error": "In our tests of r²SCAN on three strongly magnetic metals, the net moment's fall with pressure was within 12% of the measured one in two of them, but three times too small in YFe₂, and in 29 crystals whose d ln m/d ln V was 1 or more, another meta-GGA found no magnetic order in half, and typically differed by a factor of two in the rest."}, "notes": ["The values leave out spin–orbit coupling.", "The remaining notes are on the crystal's structure and ground state.", "r²SCAN can give a metal moments that are too large, or that the real one lacks, and can choose the wrong order."], "caution": "The crystal's structure or ground state is in some doubt; see the notes after the results.", "structure": {"cell": {"a": 2.781, "c": 7.95}, "sites": [["V", "1a", 0, 0, 0], ["Pd", "1b", 0.5, 0.5, 0.2306], ["Pt", "1b", 0.5, 0.5, 0.7774], ["Au", "1a", 0, 0, 0.4992]], "relaxed_in": "r²SCAN", "starting_structure": "a calculated one from the Alexandria database"}, "values": {"log_moment_slope_with_log_volume": 2.15, "hydrostatic_bulk_modulus_GPa": 177}, "ground_state": {"method": "r²SCAN", "program": "dft", "energy_above_hull_meV_per_atom": 73, "magnetic_order": "antiferromagnetic"}, "notes_on_the_results": {"notes": ["With 2% less and more volume (steps of 0.02 in ln V), and the shape and atoms relaxed, in the same magnetic order, the pressure changes by +3.73 and −3.34 GPa, which is a bulk modulus of 177 GPa. Each 1% of volume changes a by 0.30% and c by 0.41%.", "The integral of the spin density's size, which is 0.45 μB per atom, changes by −4.55% when squeezed and by +4.05% when stretched, so d ln m/d ln V is 2.15.", "The remaining notes are on the crystal's structure and ground state.", "In its magnetic order, a distortion strains the crystal by up to 0.6%, which is averaged out in the structure that is given."]}, "run_times": {"this_property": ["r²SCAN relaxation in a fixed cell, 8 runs (8 atoms, 720 k-points, spin-polarised): from 47 s (2 steps) to 1.9 min (3 steps) on 16 vCPUs, summing to 10 min."]}}